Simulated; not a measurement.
{"material": "amorphous SiO₂/largely crystalline HfO₂ with an oxide layer of 75% Sc and 25% Ba", "family": "dipole layers between amorphous silica and largely crystalline hafnia", "design": {"dopant": "Ba", "codopant": "Sc", "share": 75}, "added_cations_1e14_per_cm2": {"Ba": 1.81, "Sc": 5.44}, "method": "Learned potentials made this structure. NEP89 quenched the two films, and PET-MAD relaxed them, and then, with every mass set to 25 u, melted the middle of the stack at 5000 K, held it at 3200 K for 4.5 ps, cooled it to 1400 K in 9 ps and then to 100 K, and relaxed it. r²SCAN at 500 eV (PAW, Γ point, dipole correction) then relaxed it for up to 12 steps, towards 0.12 eV/Å. Atoms tagged 0 stayed where the potentials put them, and those tagged 2 moved as one body. The undoped stacks' and crystalline oxides' values were calculated beforehand in the DFT code, with the same PAW files. A threshold shift is the vacuum step of a blank, which is the same stack with a layer of HfO₂, less this stack's.", "check_against_measurements": "This method missed its check: for six elements, differences between mean shifts were 0.32 V off, where 0.25 was allowed and predicting no change gives 0.44. That supports a large change's direction, and not its size. The other quantities are unchecked. No measured shift was compared for Ba. Measured with Sc alone, in other stacks: −0.05 V for a whole film of its oxide, with fixed charge taken out (Adachi et al., ECS Transactions 11(4), 157, 2007).", "limits": "There is no silicon channel, gate metal or fixed charge, and the layer was put at the interface by hand. The potentials have no explicit long-range electrostatics. PET-MAD's energies favour large dipoles more than r²SCAN's do, so it probably exaggerates differences between layers. The slab's free faces can set its gap. The melt's height is fixed by an assumed volume for each oxide, which the added thickness mostly repeats.", "note": "This is one small glass. Its step scatters from glass to glass by 0.6 to 1.2 V, depending on the layer, so only the mean of many is a prediction. A state's shares are as the DFT code divides it among the atoms, and another division would give other shares.", "zero_of_the_shifts": "The blank only adds HfO₂ to HfO₂, which should shift nothing, yet its vacuum step lies 0.26 ± 0.05 V from that of the stack with no layer, for an unknown cause. So the zero of these shifts is unsure by about that much, and those from the blank were mostly more negative than the measured ones.", "threshold_shift_of_all_cells_V": {"mean": -0.555, "standard_error": 0.081, "cells": 128, "mean_from_the_stack_with_no_layer": -0.291}, "r2SCAN": {"vacuum_step_hafnia_less_silica_eV": -0.547, "slab_gap_eV": 4.175, "highest_filled_state_shares": {"O": 0.94, "Si": 0.01, "Hf": 0.03, "Sc": 0.02, "Ba": 0.0}, "lowest_empty_state_shares": {"O": 0.39, "Si": 0.0, "Hf": 0.6, "Sc": 0.01, "Ba": 0.0}, "threshold_shift_V": -0.187, "largest_force_left_eV_per_angstrom": 0.091, "dopants": {"Ba": {"effective_coordination_number": 5.05, "oxygen_bond_angstrom": 2.683, "share_of_its_oxygens_on_Si": 0.7, "share_of_its_oxygens_on_Hf": 0.5}, "Sc": {"effective_coordination_number": 4.57, "oxygen_bond_angstrom": 2.072, "share_of_its_oxygens_on_Si": 0.64, "share_of_its_oxygens_on_Hf": 0.36}}, "Si_O_Si_bridges": 40, "oxygens_on_one_Si": 16, "O_O_bonds": 0}, "structure_from_the_learned_potentials": {"cell_angstrom": [10.5, 10.5, 29.0], "elements": "O O Si O O O O O O O Si O O O Si Si O O Si Si O O Si Si O O Si O Si Si O Si Si Si Si Si O Si Si O Si O Si O O O O O Si O O O O O O Si O O O O O O O Si O O Si O O O O O O Hf Hf Hf O O O Hf O O O O O Hf O O O Hf Hf Hf O O O Hf O O O O O Hf O O O O O O O Hf O O O O Hf O Hf O O Hf Hf O O O Hf O O O O O Hf O Hf Hf Hf Hf O Hf O O O Hf O Hf O O Sc O O O O O O Ba Sc Ba Sc Sc O Sc O O Sc", "tags": "1010001011010010111101101000001110001111111110101111000010000010000101112211222121112211111212222121121221212212111112122111222222211112111222211111111111111111111", "positions_angstrom": [[7.709, 0.095, 12.036], [10.096, 2.97, 6.136], [1.262, 9.551, 11.15], [10.276, 7.886, 8.259], [8.275, 9.634, 7.615], [0.673, 5.413, 7.377], [5.235, 4.079, 10.622], [6.567, 9.819, 5.47], [1.22, 6.327, 9.815], [9.295, 1.321, 10.241], [7.968, 6.648, 6.484], [8.286, 7.41, 16.239], [10.433, 0.871, 7.68], [6.603, 4.826, 8.477], [7.567, 7.348, 14.797], [10.237, 1.318, 6.125], [4.79, 4.687, 13.801], [10.318, 4.11, 13.815], [0.445, 3.92, 12.389], [2.266, 5.52, 10.74], [8.426, 7.992, 5.629], [3.669, 2.153, 11.171], [4.208, 3.518, 14.842], [3.906, 7.888, 8.035], [3.643, 6.309, 11.14], [9.047, 0.356, 5.501], [1.273, 0.52, 8.511], [5.052, 3.951, 6.655], [8.095, 9.594, 6.003], [8.754, 8.41, 8.567], [3.075, 2.527, 14.229], [3.806, 7.941, 11.1], [4.033, 3.25, 10.05], [2.573, 0.771, 5.971], [4.541, 2.48, 7.106], [5.128, 10.182, 6.136], [5.017, 8.247, 12.121], [2.007, 9.09, 15.755], [8.9, 10.368, 10.996], [8.218, 8.62, 13.953], [6.662, 4.645, 10.113], [7.492, 5.987, 18.697], [2.131, 1.738, 11.112], [2.728, 4.213, 9.899], [1.525, 5.127, 12.123], [2.347, 10.496, 7.407], [0.587, 8.463, 15.339], [4.578, 6.407, 7.886], [9.167, 2.964, 9.98], [9.953, 3.816, 11.114], [6.875, 5.814, 11.185], [7.631, 3.342, 10.266], [7.896, 7.128, 8.054], [5.435, 1.147, 6.818], [3.135, 2.264, 6.31], [9.962, 4.317, 7.098], [10.268, 9.737, 11.722], [4.354, 2.448, 8.712], [2.32, 7.533, 7.796], [6.473, 6.124, 6.127], [8.878, 5.3, 6.374], [1.109, 0.936, 5.29], [4.084, 8.432, 9.569], [0.96, 6.769, 8.271], [9.624, 3.639, 8.545], [4.681, 8.892, 7.021], [5.628, 5.337, 7.278], [1.625, 1.73, 9.561], [3.78, 10.468, 5.212], [8.552, 9.088, 10.012], [2.998, 9.668, 14.574], [1.17, 9.77, 9.549], [5.781, 5.651, 21.778], [7.036, 2.149, 23.359], [8.542, 3.973, 18.313], [5.721, 2.192, 19.704], [8.504, 5.653, 21.964], [5.782, 2.15, 21.777], [5.744, 0.4, 23.734], [3.401, 7.206, 18.291], [5.742, 7.406, 23.733], [1.95, 2.32, 17.948], [2.932, 7.857, 16.346], [7.544, 5.947, 13.991], [0.489, 3.902, 23.726], [9.62, 7.402, 22.252], [1.942, 10.403, 16.715], [9.84, 7.313, 20.064], [7.053, 3.722, 19.658], [3.139, 0.654, 18.167], [8.805, 0.234, 18.378], [7.038, 9.148, 23.359], [6.969, 0.988, 18.713], [3.256, 2.152, 21.973], [5.785, 9.147, 21.776], [9.619, 3.902, 22.251], [0.49, 0.401, 23.726], [7.584, 8.956, 18.902], [8.506, 9.151, 21.965], [4.534, 3.892, 20.144], [4.6, 5.508, 18.198], [4.368, 7.404, 22.264], [9.869, 0.342, 20.153], [8.186, 7.4, 23.782], [2.931, 3.902, 23.786], [4.854, 7.415, 20.042], [5.743, 3.904, 23.734], [1.867, 3.96, 19.813], [8.184, 3.902, 23.778], [1.781, 9.15, 23.359], [9.829, 3.973, 20.108], [0.489, 7.402, 23.726], [5.238, 8.014, 17.586], [0.131, 0.697, 14.387], [5.865, 5.517, 19.699], [4.568, 2.325, 18.043], [0.675, 2.256, 19.63], [0.532, 5.646, 21.77], [5.972, 10.416, 14.826], [1.782, 5.649, 23.358], [7.038, 5.652, 23.359], [1.914, 7.285, 19.829], [4.645, 0.424, 20.049], [9.904, 5.568, 17.919], [9.619, 0.402, 22.253], [3.254, 9.154, 21.973], [2.93, 0.402, 23.788], [3.255, 5.653, 21.972], [0.529, 2.15, 21.771], [8.185, 0.4, 23.781], [4.37, 0.402, 22.264], [1.838, 0.556, 19.784], [8.808, 7.421, 18.226], [1.023, 9.156, 19.73], [5.6, 9.238, 19.14], [4.371, 3.904, 22.262], [7.645, 3.17, 16.786], [3.224, 3.943, 18.162], [2.03, 5.667, 17.913], [0.531, 9.147, 21.771], [8.502, 2.151, 21.965], [1.783, 2.151, 23.358], [2.928, 7.402, 23.786], [0.703, 5.629, 19.602], [9.642, 2.155, 18.294], [3.406, 4.209, 16.106], [4.829, 9.004, 15.814], [5.946, 7.726, 14.59], [2.252, 8.342, 11.521], [5.503, 2.628, 15.262], [4.959, 10.426, 17.331], [3.032, 9.168, 18.805], [10.19, 9.094, 18.144], [1.199, 5.68, 15.428], [9.551, 9.79, 15.082], [7.849, 3.396, 14.193], [6.495, 9.497, 13.208], [6.342, 1.332, 16.492], [8.338, 0.247, 16.415], [2.001, 0.95, 14.022], [2.126, 0.277, 11.83], [1.251, 2.498, 12.214], [5.751, 6.132, 12.873]]}, "structure_after_r2SCAN": {"cell_angstrom": [10.5, 10.5, 29.0], "elements": "O O Si O O O O O O O Si O O O Si Si O O Si Si O O Si Si O O Si O Si Si O Si Si Si Si Si O Si Si O Si O Si O O O O O Si O O O O O O Si O O O O O O O Si O O Si O O O O O O Hf Hf Hf O O O Hf O O O O O Hf O O O Hf Hf Hf O O O Hf O O O O O Hf O O O O O O O Hf O O O O Hf O Hf O O Hf Hf O O O Hf O O O O O Hf O Hf Hf Hf Hf O Hf O O O Hf O Hf O O Sc O O O O O O Ba Sc Ba Sc Sc O Sc O O Sc", "tags": "1010001011010010111101101000001110001111111110101111000010000010000101112211222121112211111212222121121221212212111112122111222222211112111222211111111111111111111", "positions_angstrom": [[7.72, 0.186, 11.97], [10.096, 2.97, 6.136], [1.252, 9.555, 11.139], [10.276, 7.886, 8.259], [8.275, 9.634, 7.615], [0.673, 5.413, 7.377], [5.233, 4.097, 10.61], [6.567, 9.819, 5.47], [1.201, 6.31, 9.808], [9.334, 1.323, 10.196], [7.968, 6.648, 6.484], [8.393, 7.43, 15.944], [10.433, 0.871, 7.68], [6.603, 4.826, 8.477], [7.624, 7.285, 14.539], [10.237, 1.318, 6.125], [4.767, 4.653, 13.587], [10.281, 4.037, 13.769], [0.414, 3.892, 12.341], [2.247, 5.501, 10.726], [8.426, 7.992, 5.629], [3.688, 2.146, 11.164], [4.206, 3.473, 14.608], [3.906, 7.888, 8.035], [3.617, 6.308, 11.101], [9.047, 0.356, 5.501], [1.273, 0.52, 8.511], [5.052, 3.951, 6.655], [8.095, 9.594, 6.003], [8.754, 8.41, 8.567], [3.083, 2.471, 14.002], [3.766, 7.939, 11.065], [4.035, 3.25, 10.051], [2.573, 0.771, 5.971], [4.541, 2.48, 7.106], [5.128, 10.182, 6.136], [5.018, 8.234, 12.022], [2.085, 8.966, 15.418], [8.918, 10.388, 10.963], [8.237, 8.536, 13.648], [6.671, 4.624, 10.091], [7.52, 5.943, 18.382], [2.151, 1.719, 11.104], [2.726, 4.203, 9.887], [1.497, 5.106, 12.104], [2.347, 10.496, 7.407], [0.649, 8.377, 15.03], [4.578, 6.407, 7.886], [9.148, 2.954, 9.96], [9.872, 3.845, 11.104], [6.927, 5.821, 11.104], [7.596, 3.284, 10.231], [7.896, 7.128, 8.054], [5.435, 1.147, 6.818], [3.135, 2.264, 6.31], [9.962, 4.317, 7.098], [10.256, 9.732, 11.702], [4.354, 2.448, 8.712], [2.32, 7.533, 7.796], [6.473, 6.124, 6.127], [8.878, 5.3, 6.374], [1.109, 0.936, 5.29], [4.062, 8.455, 9.549], [0.96, 6.769, 8.271], [9.624, 3.639, 8.545], [4.681, 8.892, 7.021], [5.628, 5.337, 7.278], [1.674, 1.719, 9.537], [3.78, 10.468, 5.212], [8.534, 9.096, 10.004], [3.082, 9.489, 14.232], [1.146, 9.768, 9.538], [5.795, 5.602, 21.465], [7.05, 2.1, 23.047], [8.559, 3.932, 17.995], [5.731, 2.138, 19.402], [8.518, 5.604, 21.652], [5.796, 2.1, 21.464], [5.758, 0.351, 23.421], [3.421, 7.158, 18.047], [5.756, 7.356, 23.421], [1.966, 2.264, 17.641], [2.976, 7.768, 16.085], [7.56, 5.85, 13.821], [0.503, 3.852, 23.413], [9.634, 7.352, 21.94], [2.063, 10.408, 16.238], [9.875, 7.287, 19.747], [7.055, 3.666, 19.317], [3.15, 0.598, 17.867], [8.82, 0.189, 18.069], [7.052, 9.098, 23.047], [6.968, 0.883, 18.454], [3.27, 2.103, 21.661], [5.798, 9.097, 21.463], [9.632, 3.852, 21.939], [0.504, 0.351, 23.414], [7.631, 8.891, 18.613], [8.52, 9.101, 21.653], [4.548, 3.839, 19.833], [4.63, 5.459, 17.906], [4.382, 7.355, 21.951], [9.88, 0.283, 19.842], [8.199, 7.35, 23.47], [2.944, 3.852, 23.473], [4.861, 7.377, 19.748], [5.756, 3.854, 23.422], [1.878, 3.891, 19.53], [8.197, 3.852, 23.465], [1.795, 9.101, 23.046], [9.834, 3.93, 19.792], [0.502, 7.352, 23.414], [5.272, 7.965, 17.341], [0.12, 0.62, 14.196], [5.895, 5.467, 19.388], [4.589, 2.261, 17.744], [0.682, 2.199, 19.321], [0.546, 5.596, 21.457], [5.98, 10.366, 14.614], [1.796, 5.6, 23.045], [7.051, 5.602, 23.046], [1.937, 7.233, 19.579], [4.626, 0.368, 19.737], [9.94, 5.523, 17.608], [9.633, 0.353, 21.941], [3.268, 9.104, 21.661], [2.944, 0.353, 23.476], [3.268, 5.604, 21.659], [0.543, 2.1, 21.459], [8.199, 0.351, 23.468], [4.384, 0.353, 21.952], [1.839, 0.507, 19.472], [8.846, 7.371, 17.935], [1.016, 9.099, 19.422], [5.67, 9.21, 18.858], [4.384, 3.854, 21.95], [7.664, 3.099, 16.494], [3.255, 3.889, 17.898], [2.065, 5.618, 17.668], [0.545, 9.097, 21.459], [8.516, 2.101, 21.652], [1.797, 2.102, 23.045], [2.942, 7.352, 23.474], [0.73, 5.572, 19.314], [9.65, 2.102, 17.989], [3.412, 4.166, 15.863], [4.86, 8.929, 15.578], [6.004, 7.665, 14.384], [2.219, 8.32, 11.492], [5.501, 2.581, 15.003], [4.975, 10.362, 17.07], [2.929, 9.12, 18.429], [10.218, 9.07, 17.795], [1.169, 5.652, 15.226], [9.562, 9.683, 14.838], [7.81, 3.276, 13.867], [6.496, 9.473, 13.001], [6.352, 1.272, 16.224], [8.322, 0.177, 16.133], [2.023, 0.863, 14.092], [2.14, 0.259, 11.802], [1.196, 2.49, 12.109], [5.743, 6.118, 12.747]]}, "run_times": ["melt and quench of 2 cells with the learned potential PET-MAD, 64 runs (163 atoms): 2,089 to 5,390 s each on 4 vCPUs (AMD EPYC, Intel Xeon).", "r²SCAN relaxation, 128 runs (163 atoms): 116 to 1,160 s each on 16 vCPUs (AMD EPYC, Intel Xeon).", "HSE06 single point, 4 runs (163 atoms): 442 to 1,558 s each on 16 vCPUs (AMD EPYC, Intel Xeon)."]}